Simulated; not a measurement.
{"molecule": "InS", "what": "The cross section and rate for the ionisation of indium monosulfide by electrons, with its polarisability, in the gas", "formula": "InS", "about": "Each species is calculated as one molecule in vacuum, in its lowest form found. Molecules are chosen to fill series, and some have never been made.", "series": ["The ions of MS, in the gas"], "method": {"structure": "The lowest form found of the neutral, a doublet, from starts that the learned potential OrbMol-v2 proposed. It was relaxed in ωB97X-D3(BJ), in PySCF.", "cross_section": "The binary-encounter-Bethe (BEB) model of Kim and Rudd (Phys. Rev. A 50, 3954), a formula with no fitted constant, on the binding and kinetic energies of Hartree–Fock orbitals from PySCF 2.15.1. Those are in def2-TZVP. The level with the largest share (96%) of the orbital that ωB97X-D3(BJ)'s ion lacks is moved to ωB97M-V's vertical ionisation energy, as is any that lies above that, and the others keep Hartree–Fock's energies, which are often too deep. The rates depend strongly on those levels, so they're rougher than the peak. It's the total over all the ions that a collision gives, but leaves out excitation followed by autoionisation. Orbitals of like energies are listed together. Atoms beyond Ne have that basis uncontracted, and SBKJC core potentials, after Huo and Kim (Chem. Phys. Lett. 319, 576). Ionisation from those cores is left out.", "on_G₀W₀'s_levels": "The same sum, on ωB97X-D3(BJ)'s orbitals in that basis, with their binding energies from PySCF's G₀W₀ (density-fitted, by analytic continuation), and with no level moved. Each estimates a band of the photoelectron spectrum, without spin–orbit coupling, though beyond about 20 eV a real band often breaks up into satellites. Levels that DFT puts deeper than 40 eV only keep DFT's energies, and are marked so. A level's make-up is Löwdin's, in the free atoms' orbitals. Each spin has levels of its own, which only roughly stand for the ion's multiplets.", "dipole_and_polarisability": "ωB97M-V without its VV10 term, in PySCF, with all electrons in x2c-TZVPPall and diffuse functions. The polarisability is the electronic part alone, from the dipole in small static fields."}, "checks_against_measurements": ["On 13 measured peak cross sections of main-group molecules (etchants, CO2 and halides of Si, Ga, Ge and Sn), BEB on Hartree–Fock's levels is off by a mean of 1.54 Å² (20.6%), and it misses the limits that were set beforehand (20% in values, 50% in their differences, and 85% of those with the right sign). Its mean signed error is -9.8%, and its largest is 3.71 Å². Its differences between related molecules are 38% off, and 10 of the 11 that are clearly not zero have the right sign. On those 13, BEB on G₀W₀'s levels is off by 22.7%, and misses the limits too. On 7 more (alcohols, oxides of nitrogen and C2H2), which are too few to judge, the two are off by 12.5% and 20.6%, or 16.1% and 19.5% with a rough value for SiMe4.", "The rates, and the cross sections away from the peak, aren't checked.", "On 240 measured photoelectron bands up to 20 eV, of 50 small closed-shell molecules with no metal (matched in order), G₀W₀ is off by a mean of 0.24 eV (1.6%) and at most 1.0 eV, which passes the limit of 3% that was set beforehand. On 58 measured first bands of closed shells, many with heavy atoms, G₀W₀ is off by a mean of 0.15 eV (1.3%) and at most 0.5 eV, which passes the limit of 3% that was set beforehand. Radicals' aren't checked.", "On 16 measured polarisabilities (of hydrides, halides, three metallocenes and OsO4), ωB97M-V is off by a mean of 0.31 Å³ (3.6%), which passes the limit of 6% that was set beforehand, as do its trends. It had no case like this one, so this counts as unchecked."], "vertical_ionisation_energy_eV": {"ωB97M-V": 8.72, "PBE0-D3(BJ)": 8.71, "r²SCAN-D4": 8.79, "B2GP-PLYP-D3(BJ)": 8.74, "CCSD(T)": 8.81}, "Hartree–Fock_orbitals_[binding_eV,kinetic_eV,electrons]": [[9.1, 17.3, 2, "moved to the ionisation energy"], [9.4, 17.7, 2], [9.7, 18.5, 1], [10.9, 18.0, 1], [13.4, 19.4, 1], [22.2, 17.1, 1], [24.0, 22.8, 1], [28.7, 121.2, 10], [98.2, 89.5, 6], [145.5, 59.8, 2]], "BEB_cross_section_Å²": {"10 eV": 0.48, "12 eV": 1.69, "15 eV": 3.38, "20 eV": 5.39, "30 eV": 7.42, "50 eV": 8.73, "70 eV": 8.69, "100 eV": 8.09, "200 eV": 6.19, "500 eV": 3.63, "1000 eV": 2.21}, "its_peak": {"eV": 58, "Å²": 8.79}, "BEB_rate_coefficient_for_Maxwellian_electrons_m³_per_s": {"kT = 2 eV": {"value": 7.4e-16, "with_the_methods'_highest_and_lowest_ionisation_energies": [7.2e-16, 7.4e-16]}, "kT = 3 eV": {"value": 4.5e-15, "with_the_methods'_highest_and_lowest_ionisation_energies": [4.4e-15, 4.5e-15]}, "kT = 5 eV": {"value": 2.2e-14, "with_the_methods'_highest_and_lowest_ionisation_energies": [2.2e-14, 2.2e-14]}, "kT = 10 eV": {"value": 8.5e-14, "with_the_methods'_highest_and_lowest_ionisation_energies": [8.4e-14, 8.5e-14]}}, "on_G₀W₀'s_levels": {"G₀W₀_levels_[binding_eV,kinetic_eV,electrons,make-up]": [[8.8, 17.8, 2, "87% S 3p"], [9.1, 18.0, 2, "88% S 3p"], [9.3, 20.6, 1, "45% S 3p, 30% In 5s"], [11.7, 19.1, 1, "61% In 5s, 28% S 3p"], [12.8, 19.5, 1, "51% In 5s, 40% S 3p"], [19.3, 21.4, 1, "75% S 3s"], [20.1, 25.5, 1, "74% S 3s"], [25.3, 120.5, 9, "99% In 4d"], [25.5, 106.9, 1, "90% In 4d"], [85.9, 89.9, 6, "100% In 4p", "DFT's"], [129.0, 60.5, 2, "100% In 4s", "DFT's"]], "BEB_cross_section_Å²": {"10 eV": 0.585, "12 eV": 1.76, "15 eV": 3.47, "20 eV": 5.48, "30 eV": 7.76, "50 eV": 9.19, "70 eV": 9.17, "100 eV": 8.57, "200 eV": 6.59, "500 eV": 3.88, "1000 eV": 2.37}, "its_peak": {"eV": 58, "Å²": 9.26}, "BEB_rate_coefficient_for_Maxwellian_electrons_m³_per_s": {"kT = 2 eV": 7.9e-16, "kT = 3 eV": 4.7e-15, "kT = 5 eV": 2.3e-14, "kT = 10 eV": 8.8e-14}, "agreement": "Its first level, at 8.80 eV, is 1% above ωB97M-V's vertical ionisation energy without its spin–orbit shift. Its peak is 5% above that on Hartree–Fock's levels, and its rate at kT = 3 eV is 4% above theirs."}, "in_ωB97M-V": {"dipole_moment_D": 4.34, "mean_polarisability_Å³": 10.6}, "atoms_in_ωB97X-D3(BJ)_Å": "In 0.000 0.000 0.000; S -1.927 0.445 1.100", "run_times": ["ωB97X-D3(BJ) relaxations of a neutral species, with its vibrations, and its single points in four functionals and with spin–orbit coupling, and its ions at that structure, its Hartree–Fock orbitals and its dipole in small fields, in PySCF (2 atoms): 90 s on 4 vCPUs (AMD EPYC).", "ωB97X-D3(BJ) single points of a neutral and its cation, with the neutral's Hartree–Fock orbitals and G0W0 levels, in PySCF (2 atoms): 16 s on 4 vCPUs (AMD EPYC)."]}